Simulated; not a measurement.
{"formula": "Ag4Bi3InS8", "space_group": "R-3m", "property": "band gap", "method": {"name": "HSE06, without phonons or spin–orbit coupling, but for the values that name the coupling", "program": "dft", "known_error": "In our tests on 80 compounds of Cu or Ag, HSE06 missed the measured gap by 0.35 eV on average, and was usually too narrow."}, "notes": ["Whether the gap is direct is left open, since the calculated cell is nearly 4 copies of a smaller one, whose bands it folds together.", "The change that spin–orbit coupling makes to the gap is from HSE06 made self-consistent with it.", "The remaining notes are on the crystal's structure and ground state.", "r²SCAN puts Cu's and Ag's filled d levels too high, so such a compound's gap is typically 0.6 to 1.1 eV too narrow, and can close."], "caution": "Some of these results are doubtful; see the notes after them.", "structure": {"cell": {"a": 7.938, "c": 19.074}, "sites": [["Ag", "3a", 0, 0, 0], ["Ag", "9e", 0.5, 0, 0], ["Bi", "9d", 0.5, 0, 0.5], ["In", "3b", 0, 0, 0.5], ["S", "6c", 0, 0, 0.2526], ["S", "18h", 0.1592, 0.8408, 0.5831]], "relaxed_in": "r²SCAN", "starting_structure": "a calculated one from the Alexandria database"}, "values": {"band_gap_eV": 0.09, "gap_type": null, "least_direct_gap_eV": null, "band_gap_with_spin_orbit_eV": 0.07}, "ground_state": {"method": "r²SCAN", "program": "dft", "energy_above_hull_meV_per_atom": 28, "band_gap_eV": 0.0, "band_gap_with_spin_orbit_eV": 0.0, "magnetic_order": "none"}, "notes_on_the_results": {"notes": ["In so narrow a gap the coupling may have inverted the bands, which this calculation doesn't check.", "The remaining notes are on the crystal's structure and ground state.", "The crystal's relaxation began in space group C2/m with 16 atoms in the primitive cell, and ended within 0.03 Å of the higher symmetry of space group R-3m."]}, "run_times": {"this_property": ["HSE06 single point with band energies, 4 runs (16 atoms): from 66 s (16 k-points, bands at 1 k-point) to 4.0 min (48 k-points, bands at 5 k-points) on 16 vCPUs, summing to 12 min.", "HSE06 single point, 3 runs (16 atoms): from 49 s (16 k-points) to 2.8 min (48 k-points) on 16 vCPUs (AMD EPYC), summing to 4.8 min.", "HSE06 single point with band energies, 2 runs (16 atoms, 3×3×3 k-mesh): 41 s (bands at 3 k-points) and 45 s (bands at 5 k-points) on 16 vCPUs (AMD EPYC).", "HSE06+SOC single point with band energies, 2 runs (16 atoms, 3×3×3 k-mesh): 2.7 min (bands at 1 k-point) and 3.1 min (bands at 5 k-points) on 32 vCPUs (AMD EPYC).", "Together these used 7.9 vCPU-hours."]}}